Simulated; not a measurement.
{"formula": "Ni2P", "space_group": "P-62m", "property": "dilute substitutional solute", "of": {"solute": "Bi"}, "method": {"name": "r²SCAN supercell, relaxed in a fixed cell and corrected for its strain", "program": "dft", "known_error": "In pure non-magnetic metals, plain r²SCAN missed 22 measured heats of solution by 0.13 eV on average and up to 0.5, 32 changes of volume by 0.6 Å³ and up to 3.8, with transition metals' the worst, and 18 bindings with a vacancy by 0.07 eV and up to 0.2, and all three heats at saturation were 0.3 to 0.7 eV too high; no compound was checked."}, "notes": ["One atom of Bi took the place of one of P or Ni in a supercell of 81 atoms that repeats every 10.1 Å, and the atoms were relaxed in the fixed cell. Each of four unlike sites was calculated.", "An element's sites are numbered in the order in which the structure lists them.", "The remaining notes are on the crystal's structure and ground state.", "A real form can lie above another if it is made at high pressure or temperature. DFT can also misrank two forms, as r²SCAN puts rutile above anatase, and hcp Co above bcc."], "structure": {"cell": {"a": 5.809, "c": 3.353}, "sites": [["Ni", "3f", 0.4009, 0, 0], ["Ni", "3g", 0.7412, 0, 0.5], ["P", "1a", 0, 0, 0], ["P", "2d", "1/3", "2/3", 0.5]], "relaxed_in": "r²SCAN", "starting_structure": "a measured one from the Crystallography Open Database"}, "values": {"replaces": "P", "site": ["P", "2d", "1/3", "2/3", 0.5], "heat_of_solution_from_its_element_eV": 2.25, "chemical_potential_of_the_replaced_atom_for_that_heat_from_its_element_eV": -0.6, "heat_of_solution_at_saturation_eV": 2.25, "change_of_volume_Å3_per_solute_atom": 15.7}, "ground_state": {"method": "r²SCAN", "program": "dft", "energy_above_hull_meV_per_atom": 33, "magnetic_order": "none"}, "notes_on_the_results": {"notes": ["Its heat of solution on P2 is 2.25 eV, counted from rhombohedral Bi (space group R-3m). That is for the growth of the host that favours the solute most, with a chemical potential, counted from the element at 0 K, of −0.60 eV for P, in equilibrium with solid Ni₁₁P₈ (structure by analogy) and solid Ni₁₂P₅ from the Materials Project. The heat would be 3.24 eV on P1, 3.90 eV on Ni1 and 3.99 eV on Ni2, in the growth that favours each. None of the compounds of Bi that were calculated would form first in that growth, so the heat at saturation is the same. The higher the heat at saturation, the less dissolves.", "With the Bi on P2, relaxing moves the nearest atoms: 9 Ni by 0.27 Å outwards. The Bi stays on the site, and as nearest neighbours has 9 Ni at 2.46 to 2.71 Å. By the cell's stress and the host's bulk modulus, each atom of Bi would swell the crystal by 15.7 Å³, or 145% of a mean atom's volume. For the fixed cell's strain, 0.12 eV has been taken off its energy there. For a large misfit, larger cells changed the heats by up to 0.2 eV in our three tests, and may change them by more. This state has no moments, and no run started with one on the solute.", "On P1 the Bi would change the volume by +16.0 Å³, and has 9 Ni at 2.50 to 2.58 Å. On Ni1 it would change the volume by +22.9 Å³, ends 0.88 Å off the site, and has 6 Ni at 2.66 to 2.73 Å and 5 P at 2.66 to 3.09 Å. On Ni2 it would change the volume by +25.2 Å³, ends 1.78 Å off the site, and has 7 Ni at 2.55 to 2.87 Å and 2 P at 2.65 to 2.97 Å.", "No site between the atoms was calculated. Each cell was relaxed again after the Bi had been pushed 0.3 Å off its place, so that no symmetry could hold it. That lowered the cell's energy by 0.24 eV for the lone Bi on Ni1 and 1.70 eV for the lone Bi on Ni2, and the results above are for those forms. A lower form may still have been missed. Zero-point motion and the entropy of vibrations are left out.", "The remaining notes are on the crystal's structure and ground state.", "The crystal lies 33 meV per atom above another structure of this formula, one from Alexandria in space group Fm-3m."]}, "run_times": {"this_property": ["Choice of a supercell: 2 s on 16 vCPUs (AMD EPYC).", "r²SCAN single point, 3 runs (9 atoms, 1,944 k-points): 27 to 33 s each on 4 vCPUs (AMD EPYC), summing to 88 s.", "r²SCAN single point, 12 runs (81 atoms): from 68 s (3×3×3 k-mesh, spin-polarised) to 9.6 min (6×6×6 k-mesh) on 16 vCPUs, summing to 46 min.", "r²SCAN relaxation in a fixed cell, 14 runs (81 atoms, 3×3×3 k-mesh): from 52 s (5 steps) to 10 min (24 steps) on 16 vCPUs (AMD EPYC), summing to 32 min.", "Together these used 21 vCPU-hours.", "Its runs, timed or not, include those on the perfect crystal, but not any shared ones behind its elements' energies and its competing phases."]}}